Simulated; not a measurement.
{"formula": "Hf3CoIn", "space_group": "P2_1/m", "property": "orbital make-up of the electronic states", "method": {"name": "r²SCAN, with Löwdin's projections of the states", "program": "our DFT code", "known_error": "In our tests on 61 crystals, our DFT code and VASP agreed within 0.05 eV on a centre and 1 point on a share nine times in ten, but another choice of orbitals often changes a share by 10 to 60% of itself, and typically moves a centre by 0.1 eV, or by 0.3 for an early metal's d and 0.7 for a metal's p."}, "notes": ["Our DFT code projects the states on free atoms' orbitals, made orthogonal by Löwdin's method, and our own script averages over energy, so counts and shares are approximate.", "A shell's centre is the mean energy of the middle 80% of its filled states, over all its element's atoms, and its marks are the means around their 10% and 90% points. Its count includes its share of the bonds, so a formally empty shell has one too.", "Energies are from the Fermi level, and states are counted down to −12 eV, or −17 for Hf 5d, In 5s and In 5p. A shell may have gaps between its marks, so its centre is a mean and needn't be a level. Weight in a distant band can pull a mark far out, and the centre too.", "Densities of states are of both spins, and are converged to about 5%, except beside narrow peaks and in dips. Those at the Fermi level are averaged over about 0.1 eV, so beside a steep edge they take in its tail.", "The rest of the states lies in shells that aren't named, such as most elements' outer s, or in no orbital, as between the atoms. Most metals' empty p shells aren't projected on, so their neighbours' counts and shares take in part of that weight.", "These states are calculated without spin–orbit coupling, which would split Hf 5d and In 5p.", "The remaining notes are on the crystal's structure and ground state.", "r²SCAN puts the magnetic metals Cr, Fe and Co too low in energy beside many of their compounds, so one that has been made can seem unstable, most of all where that element is among its competing phases."], "structure": {"cell": {"a": 7.26, "b": 3.328, "c": 8.403, "beta": 102.15}, "sites": [["Hf", "2e", 0.1189, 0.25, 0.143], ["Hf", "2e", 0.6787, 0.25, 0.0874], ["Hf", "2e", 0.8156, 0.25, 0.4877], ["Co", "2e", 0.1124, 0.25, 0.7227], ["In", "2e", 0.5283, 0.25, 0.7057]], "relaxed_in": "r²SCAN", "starting_structure": "a calculated one from the Alexandria database"}, "values": {"filled_shells": {"Hf 5d": {"electrons_per_atom": 3.0, "centre_eV": -2.02, "lower_mark_eV": -4.3, "upper_mark_eV": -0.4}, "Co 3d": {"electrons_per_atom": 7.9, "centre_eV": -2.19, "lower_mark_eV": -3.2, "upper_mark_eV": -1.0}, "In 5s": {"electrons_per_atom": 1.2, "centre_eV": -5.92, "lower_mark_eV": -8.1, "upper_mark_eV": -2.0}, "In 5p": {"electrons_per_atom": 2.4, "centre_eV": -2.69, "lower_mark_eV": -6.2, "upper_mark_eV": -0.5}}, "states_at_the_fermi_level_per_eV_per_atom": 0.7, "mean_states_per_eV_per_atom_in_ranges_from_the_fermi_level": {"−1.5 to 0 eV": 0.85, "−0.3 to 0 eV": 0.75, "0 to 0.3 eV": 0.71, "0 to 1.5 eV": 0.87}, "shares_at_the_fermi_level_percent": {"Hf 5d": 60, "Co 3d": 17, "In 5p": 12, "In 5s": 1, "the rest": 9}, "states_at_the_fermi_level_per_eV_per_atom_of_its_element": {"Hf 5d": 0.7, "Co 3d": 0.61, "In 5s": 0.047, "In 5p": 0.42}}, "ground_state": {"method": "r²SCAN", "program": "our DFT code", "energy_above_hull_meV_per_atom": 110, "magnetic_order": "none"}, "notes_on_the_results": {"notes": ["Within 1.5 eV of the Fermi level the density of states, per eV and atom and averaged over about 0.1 eV, is highest (1.20) at +1.40 eV. Within 1.5 eV of the Fermi level it is lowest (0.69) at +0.05 eV."]}, "run_times": {"this_property": ["Our DFT code, r²SCAN single point with density of states (10 atoms, 275 k-points, 1,600-point k-mesh for the density of states): 1.7 min on 16 vCPUs (Intel Xeon)."]}}